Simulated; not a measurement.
{"formula": "Al10Si2O19", "space_group": "Pm", "property": "refractive index and optical absorption", "method": {"name": "r²SCAN by independent particles, moved to HSE06's gap, without excitons, local fields, phonons or spin–orbit coupling", "program": "dft", "known_error": "In our tests on 54 crystals with direct gaps over 1.2 eV, it missed the refractive index measured below the gap by 3% on average, while Abbe numbers were about a quarter too high, and absorption near the edge was often only half the measured."}, "notes": ["The remaining notes are on the crystal's structure and ground state.", "The gap in r²SCAN is typically 20 to 30% too narrow, by our tests."], "caution": "The crystal's structure or ground state is in some doubt; see the notes after the results.", "structure": {"cell": {"a": 7.446, "b": 2.896, "c": 16.071, "beta": 90.77}, "sites": [["Al", "1a", 0, 0, 0], ["Al", "1a", 0.0021, 0, 0.4744], ["Al", "1a", 0.0975, 0, 0.2963], ["Al", "1a", 0.1961, 0, 0.7312], ["Al", "1a", 0.5888, 0, 0.0204], ["Al", "1a", 0.6997, 0, 0.3159], ["Al", "1b", 0.3169, 0.5, 0.8974], ["Al", "1b", 0.3697, 0.5, 0.4115], ["Al", "1b", 0.8456, 0.5, 0.1585], ["Al", "1b", 0.8623, 0.5, 0.6374], ["Si", "1a", 0.4932, 0, 0.5828], ["Si", "1a", 0.693, 0, 0.8464], ["O", "1a", 0.1811, 0, 0.9324], ["O", "1a", 0.2323, 0, 0.4566], ["O", "1a", 0.347, 0, 0.6514], ["O", "1a", 0.4783, 0, 0.858], ["O", "1a", 0.5186, 0, 0.3842], ["O", "1a", 0.6947, 0, 0.6243], ["O", "1a", 0.7127, 0, 0.1102], ["O", "1a", 0.78, 0, 0.9413], ["O", "1a", 0.9135, 0, 0.3719], ["O", "1a", 0.986, 0, 0.6801], ["O", "1a", 0.9796, 0, 0.2033], ["O", "1b", 0.213, 0.5, 0.7909], ["O", "1b", 0.2241, 0.5, 0.3146], ["O", "1b", 0.469, 0.5, 0.9965], ["O", "1b", 0.4888, 0.5, 0.5296], ["O", "1b", 0.6991, 0.5, 0.2562], ["O", "1b", 0.7496, 0.5, 0.8023], ["O", "1b", 0.9376, 0.5, 0.5295], ["O", "1b", 0.9916, 0.5, 0.0575]], "relaxed_in": "r²SCAN", "starting_structure": "a calculated one from the Materials Project"}, "values": {"refractive_index_at_long_wavelengths": 1.6, "electronic_permittivity": 2.55, "refractive_index_at_589_nm": 1.61, "refractive_index_at_589_nm_by_polarisation": {"at 10° from a": 1.6, "nearly perpendicular to the ab plane": 1.61, "along b": 1.62}, "birefringence_at_long_wavelengths": 0.015, "birefringence_at_589_nm": 0.015, "abbe_number": 77, "onset_of_direct_absorption_at_1_per_μm_eV": 6.72, "onset_above_band_gap_eV": 0.93, "onset_of_direct_absorption_at_10_per_μm_eV": 7.95, "direct_absorption_at_589_nm_per_μm": 0, "efficiency_of_an_ideal_solar_cell_0.5_μm_thick_by_direct_absorption_percent": 0.0}, "ground_state": {"method": "r²SCAN", "program": "dft", "energy_above_hull_meV_per_atom": 75, "magnetic_order": "none"}, "notes_on_the_results": {"notes": ["Every transition is moved up by 1.11 eV, which makes the least direct gap 5.80 eV, as in HSE06. That is also its band gap, to within 0.02 eV.", "The transition across r²SCAN's least direct gap, at Γ, is forbidden or nearly so: its Kane energy 2|p|²/m is under 0.01 eV. The first transition at that point whose mean Kane energy is 1 eV or more lies 1.81 eV higher.", "Direct absorption that is under 1 per μm, but can still matter in a thick piece, begins at the least direct gap of 5.80 eV.", "Some polarisation reaches 1 per μm at 6.44 eV, and at 6.81 eV all of them do, a spread of 0.36 eV. The first polarisation lies at 26° from c and the last along b, 90° apart. In between, the strongest absorption falls back to 1.3 per μm, at 6.65 eV.", "The onsets share the error of HSE06's gap. In our tests on crystals other than halides to which it gave 4 to 6 eV, HSE06 missed 14 measured band gaps by 0.4 eV on average, nearly always too narrow, and 28 edges of absorption by as much, either way.", "The remaining notes are on the crystal's structure and ground state.", "Learned potentials relaxed some other structures of this formula and put them higher, and DFT didn't calculate them, so one may still be lower."]}, "run_times": {"this_property": ["HSE06 single point with band energies (31 atoms, 24 k-points, bands at 1 k-point): 34 s on 16 vCPUs (AMD EPYC).", "r²SCAN single point with independent-particle optics (31 atoms, 48 k-points, 81 empty bands): 9.1 min on 4 vCPUs (Intel Xeon).", "r²SCAN single point with independent-particle optics (31 atoms, 48 k-points, 1 k-point for the optics, 54 empty bands): 15 s on 16 vCPUs (AMD EPYC).", "Together these used 50 vCPU-minutes."]}}